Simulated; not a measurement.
{"formula": "KF", "space_group": "Fm-3m", "property": "effective masses", "method": {"name": "r²SCAN without spin–orbit coupling or phonons, as the bare bands' conductivity masses, averaged over each edge's carriers at 300 K", "program": "Our DFT code and BoltzTraP2 26.3.1", "known_error": "We have no test on bands as narrow as its holes', whose masses depend strongly on the functional, and whose real carriers often hop as small polarons, while in our tests the electrons' masses of 12 semiconductors were 8% off HSE06's."}, "notes": ["The distance to the next band is the least at one k-point, among the states within 0.1 eV of the edge.", "Spin–orbit coupling splits a degenerate valence top, and in our tests on nine cubic crystals made the holes' density-of-states mass 1.8 times lighter.", "The remaining notes are on the crystal's structure and ground state.", "The gap of a halide in r²SCAN is typically 25 to 35% too narrow, by our tests."], "caution": "The crystal's structure or ground state is in some doubt; see the notes after the results.", "values": {"electron_mass_mₑ": 0.55, "electron_density_of_states_mass_mₑ": 0.55, "effective_density_of_conduction_states_at_300_K_per_cm3": 1e+19, "conduction_bottom_at": "Γ", "distance_to_the_next_conduction_band_eV": 4.37, "hole_mass_mₑ": 5.4, "hole_density_of_states_mass_mₑ": 22, "effective_density_of_valence_states_at_300_K_per_cm3": 2.6e+21, "valence_top_at": "Γ", "distance_to_the_next_valence_band_eV": 0.0}, "structure": {"cell": {"a": 5.318}, "sites": [["K", "4a", 0, 0, 0], ["F", "4b", 0.5, 0.5, 0.5]], "relaxed_in": "r²SCAN", "starting_structure": "a measured one from the Crystallography Open Database"}, "ground_state": {"method": "r²SCAN", "program": "our DFT code", "energy_above_hull_meV_per_atom": 0, "magnetic_order": "none"}, "notes_on_the_results": {"notes": ["Three bands meet at the valence top.", "The remaining notes are on the crystal's structure and ground state.", "Only estimates put some other structures of this formula higher, so one may still be lower. They rest partly on a stored DFT result in ABINIT's r²SCAN, shifted by a fit to the scale of our DFT code's r²SCAN, and partly on a structure that a learned potential relaxed, and DFT didn't."]}, "run_times": {"this_property": ["Our DFT code, r²SCAN single point with band energies, 5 runs (2 atoms, 6×6×6 k-mesh): from 3 s (bands at 56 k-points) to 5 s (bands at 320 k-points) on 4 vCPUs (AMD EPYC), summing to 19 s.", "BoltzTraP2, band interpolation and Boltzmann transport (2 atoms, 4 bands, 408 irreducible k-points): 11 s on 4 vCPUs (Intel Xeon).", "Together these used 2.0 vCPU-minutes."]}}